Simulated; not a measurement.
{"formula": "Ba5P2OSe", "space_group": "Cmc2_1", "property": "band gap under pressure", "method": {"name": "r²SCAN+rVV10, from cells of slightly less and more volume with the shape and atoms relaxed, at 0 K", "program": "dft", "known_error": "In our tests of r²SCAN on nine mostly stiff crystals without moments, the gap's dE/d ln V was on average 1.0 eV from the measured one and its dE/dP 7 meV per GPa, though a soft crystal's error per GPa can be many times that."}, "caution": "The crystal's structure or ground state is in some doubt; see the notes after the results.", "values": {"gap_slope_with_pressure_meV_per_GPa": null, "gap_slope_with_log_volume_eV": null, "least_direct_gap_slope_with_log_volume_eV": null, "hydrostatic_bulk_modulus_GPa": null}, "structure": {"cell": {"a": 4.667, "b": 18.431, "c": 13.383}, "sites": [["Ba", "4a", 0, 0.029, 0], ["Ba", "4a", 0, 0.1541, 0.2611], ["Ba", "4a", 0, 0.1522, 0.6201], ["Ba", "4a", 0, 0.2224, 0.9509], ["Ba", "4a", 0, 0.5003, 0.2384], ["P", "4a", 0, 0.3453, 0.5958], ["P", "4a", 0, 0.3982, 0.9458], ["O", "4a", 0, 0.0147, 0.6715], ["Se", "4a", 0, 0.328, 0.2917]], "relaxed_in": "r²SCAN+rVV10", "starting_structure": "a calculated one from the Alexandria database"}, "ground_state": {"method": "r²SCAN+rVV10", "program": "dft", "energy_above_hull_meV_per_atom": 43, "band_gap_eV": 0.88, "magnetic_order": "none"}, "notes_on_the_results": {"notes": ["Under pressure the structure rearranges, with atoms moving by up to 0.13 Å, so the numbers that follow may be far off, and don't count as results. With 2% less and more volume (steps of 0.02 in ln V), and the shape and atoms relaxed, the pressure changes by +0.53 and −0.58 GPa, which is a bulk modulus of 27.6 GPa. Each 1% of volume changes a by −0.01%, b by 0.44% and c by 0.57%. The r²SCAN+rVV10 gap changes by +4 meV when squeezed and by +1 meV when stretched, so dE/d ln V is −0.06 eV and dE/dP is 2.1 meV per GPa. The gap stays direct, so the least direct gap has nearly the same slope.", "The remaining notes are on the crystal's structure and ground state.", "The crystal's relaxation moved far from the starting structure.", "At its size, the gap in r²SCAN+rVV10 is typically 20 to 40% too narrow, by our tests, and can be under half the real one."]}, "run_times": {"this_property": ["r²SCAN+rVV10 relaxation in a fixed cell, 8 runs (18 atoms, 80 k-points): from 28 s (3 steps) to 63 s (6 steps) on 16 vCPUs, summing to 5.7 min.", "r²SCAN+rVV10 single point with band energies, 3 runs (18 atoms, 80 k-points, bands at 21 k-points): 17 to 30 s each on 16 vCPUs, summing to 65 s.", "Together these used 1.8 vCPU-hours."]}}